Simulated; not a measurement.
{"formula": "Ba2CaPt2", "space_group": "Immm", "property": "electric field gradients and quadrupole couplings", "method": {"name": "r²SCAN", "program": "dft", "known_error": "These runs use's own PAW data, which differ from the ground state's."}, "notes": ["The gradients are for atoms at rest. Vzz is the tensor's principal value of largest size. A coupling is the size of eQVzz/h, for the isotope's tabulated quadrupole moment Q (Stone, IAEA, INDC(NDS)-0833, 2021).", "Spin–orbit coupling is left out, which can move the gradients at and beside Pt. In our tests it moved some heavy elements' by next to nothing, and Bi's in Bi₂Se₃ by over half.", "We haven't compared a gradient at Pt with measurement, so the known error doesn't cover it."], "caution": "Some of these results are doubtful; see the notes after them.", "structure": {"cell": {"a": 4.307, "b": 7.058, "c": 10.185}, "sites": [["Ba", "4i", 0, 0, 0.3091], ["Ca", "2b", 0, 0.5, 0.5], ["Pt", "4g", 0, 0.2931, 0]], "relaxed_in": "r²SCAN", "starting_structure": "a calculated one from the Alexandria database"}, "values": {"sites": {"Ba": {"Vzz_1e21_V_per_m2": -3.68, "asymmetry": 0.71, "isotope": "137Ba", "quadrupole_coupling_size_MHz": 21.0, "highest_NQR_line_MHz": 11.3}, "Ca": {"Vzz_1e21_V_per_m2": 6.26, "asymmetry": 0.23, "isotope": "43Ca", "quadrupole_coupling_size_MHz": 6.17, "highest_NQR_line_MHz": 1.32}, "Pt": {"Vzz_1e21_V_per_m2": -17.4, "asymmetry": 0.49, "Vzz_axis": "along b (towards a neighbouring Pt)"}}}, "ground_state": {"method": "r²SCAN", "program": "dft", "energy_above_hull_meV_per_atom": 101, "magnetic_order": "none"}, "notes_on_the_results": {"notes": ["By Löwdin's projections in the DFT code, Pt's d orbitals hold 9.21 electrons, and dxy + dx²−y² − (dxz + dyz)/2 − dz² is 0.00, with z along the axis of Vzz. These counts move charge from anions to cations, so they compare only between sites with like neighbours, and to about 0.03 electron. A positive imbalance makes Vzz more positive, but uneven p orbitals, which aren't counted, often outweigh it.", "The gradient at Pt is what is left of large parts that cancel.", "At Ba and Ca, a coarser mesh of k-points may change the gradient by up to a quarter, or by 0.04 × 10²¹ V/m² where it is small."]}, "run_times": {"this_property": ["r²SCAN single point with electric field gradients (5 atoms, 2,560 k-points): 47 s on 4 vCPUs (Intel Xeon).", "r²SCAN single point with electric field gradients on a coarser k-mesh as a check (5 atoms, 1,215 k-points): 35 s on 4 vCPUs (Intel Xeon).", "r²SCAN single point (5 atoms, 576 k-points): 16 s on 4 vCPUs (AMD EPYC).", "Together these used 6.5 vCPU-minutes."]}}